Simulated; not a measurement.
{"formula": "LaPaN2Te", "space_group": "I4mm", "property": "refractive index and optical absorption", "method": {"name": "r²SCAN with spin–orbit coupling, by independent particles, with the shift that would give HSE06's gap without the coupling, and without excitons, local fields or phonons", "program": "dft", "known_error": "In our tests it missed 15 measured gaps of compounds of Tl, Pb or Bi by 0.4 eV on average, mostly too low, and eight refractive indices were 4% too high."}, "notes": ["Each transition is smeared by 0.1 eV, which limits how well an onset is placed.", "The remaining notes are on the crystal's structure and ground state.", "Few compounds of Pa have been made, so a missing competing phase is likelier than usual.", "The gap in r²SCAN is typically 20 to 30% too narrow, by our tests.", "With spin–orbit coupling a gap in r²SCAN is usually too narrow, so it needn't be nearer the real one than the gap without."], "caution": "Some of these results are doubtful; see the notes after them.", "values": {"refractive_index_at_long_wavelengths": 3.03, "electronic_permittivity": 9.15, "refractive_index_at_589_nm": 3.55, "refractive_index_at_589_nm_by_polarisation": {"across c": 3.66, "along c": 3.34}, "birefringence_at_long_wavelengths": 0.216, "birefringence_at_589_nm": 0.321, "abbe_number": null, "onset_of_direct_absorption_at_1_per_μm_eV": 1.85, "onset_above_band_gap_eV": 0.13, "onset_of_direct_absorption_at_10_per_μm_eV": 2.33, "direct_absorption_at_589_nm_per_μm": 6.9, "efficiency_of_an_ideal_solar_cell_0.5_μm_thick_by_direct_absorption_percent": 24.5}, "structure": {"cell": {"a": 4.026, "c": 13.046}, "sites": [["La", "2a", 0, 0, 0], ["Pa", "2a", 0, 0, 0.3239], ["N", "4b", 0, 0.5, 0.3941], ["Te", "2a", 0, 0, 0.6626]], "relaxed_in": "r²SCAN", "starting_structure": "a calculated one from the Alexandria database"}, "ground_state": {"method": "r²SCAN", "program": "dft", "energy_above_hull_meV_per_atom": 0, "magnetic_order": "none"}, "notes_on_the_results": {"notes": ["Every transition is moved up by 0.57 eV, which without the coupling would make the least direct gap 2.04 eV, as in HSE06. The coupling narrows r²SCAN's least direct gap by 0.28 eV, to 1.20 eV, which the shift makes 1.76 eV. It narrows r²SCAN's band gap by 0.32 eV, and the same change turns the 2.04 eV in HSE06 into 1.72 eV.", "The absorption at 589 nm is rough: near that height above the edge, a sum on this k-mesh without the coupling is up to 50% off the converged absorption. The absorption that is given below without the coupling is the converged one.", "Some polarisation reaches 1 per μm at 1.83 eV, and at 1.99 eV all of them do, a spread of 0.16 eV. By axis, it is first reached at 1.83 eV across c and 1.99 eV along c.", "Up to 9 eV, the mean ε₂, smoothed by 0.1 eV, has peaks of 11 at 3.8 eV and 11 at 4.6 eV.", "Light of 589 nm lies above the direct gap, so the index there is the real part of a complex one, which we haven't tested and which can change fast with the wavelength. The mean index doesn't rise from 656 nm to 486, where it is 3.53 and 3.53, so it has no Abbe number.", "Sunlight (AM1.5G) offers 22.0 mA/cm² above the band gap of 1.72 eV, of which a film 500 nm thick on a mirror, with no reflection at its front, absorbs 18.8. With only the radiative loss of a perfect absorber with that gap, a film's efficiency would be 24.5%.", "Without the coupling, by the same functional and shift, absorption would reach 1 per μm at 2.11 eV, which is 0.07 eV above its band gap of 2.04 eV; the spread between polarisations would be 0.39 eV; at 589 nm the absorption would be 1.0 per μm and the index 3.54; a film's efficiency would be 20.1%.", "r²SCAN misplaces the f levels of La and Pa, so the transitions from or to them are unreliable."]}, "run_times": {"this_property": ["r²SCAN single point (5 atoms, 100 k-points): 6 s on 4 vCPUs (AMD EPYC).", "HSE06 single point with band energies (5 atoms, 147 k-points, bands at 4 k-points): 62 s on 16 vCPUs (AMD EPYC).", "r²SCAN+SOC single point with band energies (5 atoms, 100 k-points, with a search for the band edges over many further k-points): 8 s on 16 vCPUs (AMD EPYC).", "r²SCAN+SOC single point with independent-particle optics (5 atoms, 147 k-points, 31,752-point k-mesh for the optics, 90 empty bands): 10 min on 32 vCPUs (AMD EPYC).", "r²SCAN single point with independent-particle optics (5 atoms, 147 k-points, 31,752-point k-mesh for the optics, 70 bands): 87 s on 16 vCPUs (AMD EPYC).", "r²SCAN single point with independent-particle optics (5 atoms, 147 k-points, 70 bands, k·p interpolation between the k-points): 23 s on 4 vCPUs (AMD EPYC).", "Together these used 6.1 vCPU-hours."]}}